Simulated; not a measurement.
{"title": "Selective deposition: binding and first reactions of BCl₃ [boron trichloride] on bare Si(100), with buckled dimers (p(2×2))", "notation": "A star marks what is bound to the surface.", "series": [{"series": "Selective deposition: BCl₃ [boron trichloride] on each surface", "what_changes": "the surface"}, {"series": "Selective deposition: each precursor on bare Si(100), with buckled dimers (p(2×2))", "what_changes": "the precursor"}], "method": {"slab": "The slab was cut from the bulk crystal, with 7 atomic layers and an H-capped back. The lowest 2 layers and their H are held. For this record DFT relaxed all but the 32 held atoms of the slab's 72 (Si₅₆H₁₆), in a periodic cell of 10.87 by 10.87 Å at 90° (1.18 nm²) that is 27.5 Å high.", "dft": "Plane-wave PAW DFT, with a cutoff of 510 eV (around which the plane waves fade out), a 2×2 mesh of k-points shifted from Γ by 0.5 and 0.5 of a step, Gaussian smearing of 0.01 eV and a dipole correction. Each gas is one molecule in a box, at the same cutoff. Structures were converged on r²SCAN+rVV10's own forces, to 0.03 eV/Å unless a doubt says otherwise, by our optimiser, in which a learned potential only chooses the next point. Each energy is then a single point with a search for lower electronic states, magnetic ones included. The values in HSE06-D3(BJ), optB88-vdW and rev-vdW-DF2 are such single points on r²SCAN+rVV10's structures, and not those methods' own minima or saddles. ωB97M-V was run only where r²SCAN+rVV10 gives the slab a gap of over 1.2 eV in all the states concerned.", "search_for_poses": "Poses of the whole molecule were proposed by the learned potential PET-MAD-S 1.6.0 and another learned potential, from 208 starts and by brief heating. DFT relaxed 9 of the lowest. The bound state is the lowest that stayed whole, of those and of the reactions' own starts, and a lower one may exist.", "search_for_reactions": "The sorts of reaction were chosen by rule, from the molecule's groups and the face's sites. Each was searched with the potential PET-MAD (PET-MAD-S 1.6, learned from r²SCAN without spin), with D3(BJ) added, from many docked starts at a few sites of each kind and from the lowest poses, by climbing from half-made bonds and by driving them. A second search with a learned potential proposed further paths. DFT followed the likeliest paths of the likeliest sorts, going by their tops and by how firmly their products are held. A product is its own path's, and a lower one may lie at another site. No barrier was searched for between the gas, the bound state and a path's own start. A lower path, or another reaction altogether, may exist.", "states": "All of these are r²SCAN+rVV10's, unless a key names another method. An atom's number is its place in the cell, and a bonded neighbour is any atom within about 1.3 times the sum of the covalent radii, which at a saddle can be a mere contact. Energies count from the surface before the step, with any arriving gas far away. An imaginary wavenumber is from DFT's curvature along a direction that the optimiser's model gave, so its size is a lower limit. Bader's charges are left out where their basins were doubtful, and on a slab with covalent bonds between like atoms, where their signs can mislead. Löwdin's are on another scale, and are too positive by the electrons that their orbitals miss, as their mean shows. A slab's gap and edges are those of the whole thin slab at its k-points, surface states and underside included, so they aren't the material's own. Those points omit Γ, so they can overstate even the slab's gap, and serve only to compare states. Where a molecule has no bound empty level, its LUMO is a state of its box. The dipole is the whole cell's, and is positive where its positive end is on top. Positions are those of the molecule and the atoms that hold it, with the vacuum along +z."}, "known_errors": ["This method's transition states missed our check against measurements: r²SCAN+rVV10 put 18 of 19, mostly of small molecules on silicon and metals, lower against the gas than experiments do, and was off by 0.38 eV on average (76% of their mean size, or 3.7 decades in a rate at 250 °C), and rev-vdW-DF2 by 0.30 eV (59%). A second check judged r²SCAN+rVV10's mean errors by pass marks that we fixed beforehand. Its measurements are mostly of small molecules, and its desorptions mostly of weakly bound ones, near 200 K. The 55 free-energy barriers to desorption from metals were 22% off, mostly too high, which passes, but is no better than guessing one value for all (rev-vdW-DF2 was 30% off, mostly too low, and misses). Without Au and Ag r²SCAN+rVV10's error is 32%, which would miss. The 31 on bare oxides and graphite were 18% off, which passes (rev-vdW-DF2 was 29% off, and misses). The 20 prefactors of desorption were 1.5 decades off, mostly too high, which only just passes, but is no better than guessing one value for all. The 16 free-energy barriers to a first reaction on metals were 26% off, mostly too low, which misses (rev-vdW-DF2 was 26% off, mostly too low, and misses). The 14 free-energy barriers to a layer's decomposition on metals were 51% off, mostly too high, which misses, and is no better than guessing one value for all (rev-vdW-DF2 was 50% off, and misses). The worst was four times too high, in a perfect layer that left its fragments no free site, and 3 more layers gave no value. The 10 chances that a precursor reacts at a collision were 4.2 decades off, too high in 8, which misses, and is no better than guessing one value for all (rev-vdW-DF2 was 4.0 decades off, too high in 8, and misses). About half of those references are our estimates from the dose that saturates a face, whereas the calculation is for its best site. The 12 chances that H₂ or CH₄ reacts at a collision with a metal were 1.6 decades off, too high in 12, which passes (rev-vdW-DF2 was 1.0 decades off, too high in 10, and passes). The 43 full layers' densities were 27% off, which misses. On metals the outcome was right for 42 of 43 molecules that react on heating, and 18 of 27 that leave whole, which misses. Another 5 of its slowest cases hadn't ended. No rate was checked for a precursor of Mo, Ru or Hf, on a native oxide, or for any precursor on a layer.", "In r²SCAN+rVV10, 39 bound states moved by 0.02 eV on average (1% of the binding), and by 0.2 eV at most. The tops of 34 fastest reactions moved by 0.11 eV (11% of the barrier): four were lower by 0.1 to 0.5 eV, and three were higher, the worst by 0.8 and 1.2 eV. Once a slower reaction's top fell by 0.5 eV, which made it the fastest. Both searches share their potentials and their rules for sites, so they can miss the same path.", "Outside the rates, energies are electronic ones, extrapolated to no smearing, with no zero-point, thermal or entropy terms and no spin–orbit coupling. They hold for this slab and coverage, and the slab's size wasn't varied for this case.", "The face is one ideal slab, without steps, defects or impurities other than any that its description names, and it carries one such molecule in each cell.", "These are calculated steps on ideal slabs, and no forecast of whether or where a film grows, even where the methods agree. A rule that we built on such steps called 22 of 50 published cases of selective deposition rightly (44%), where always saying “no selectivity” gets 25."], "doubts": ["The p(2×2) buckling stands in for the real face's closely related c(4×2)."], "binding": {"value": {"quantity": "adsorption energy, which is negative where it binds. With its sign turned it's the barrier to desorption, if none lies in the way of adsorption", "eV": {"r²SCAN+rVV10": -1.0, "HSE06-D3(BJ)": -1.16, "optB88-vdW": -1.11, "rev-vdW-DF2": -0.99}, "agreement": "The slab's 4 methods with dispersion agree on the sign, and span 0.17 eV, or 17% of r²SCAN+rVV10's value."}, "relaxed_poses_above_the_lowest_in_r²SCAN+rVV10_eV": "0.00 (it reacted), 0.00 (it reacted), 0.27 (it reacted), 0.27 (it reacted), 0.27 (it reacted), 0.27 (it reacted), 0.27 (it reacted), 0.27 (it reacted), 1.37. These are the relaxations' own energies, before any search for a lower magnetic state.", "held_by": "1 bond between its B and the face's Si", "shortest_distances_Å": {"its B to the face's Si": 2.09}, "its_most_stretched_bond": "B–Cl, by 8%", "states": {"the surface alone": {"bonded_neighbours_Å": {"Si56": "Si51 2.34, Si48 2.39, Si47 2.39"}, "loewdin_charges_e": {"Si56": -0.12, "mean of all atoms": 0.04}, "gap_eV": {"r²SCAN+rVV10": 0.45, "HSE06-D3(BJ)": 0.81}, "band_edges_from_the_vacuum_eV": {"r²SCAN+rVV10": {"highest_filled": -5.35, "lowest_empty": -4.9}, "HSE06-D3(BJ)": {"highest_filled": -5.51, "lowest_empty": -4.7}}, "dipole_e_Å": -0.23}, "the free molecule": {"bonded_neighbours_Å": {"B73": "Cl74 1.74, Cl75 1.74, Cl76 1.74", "Cl74": "B73 1.74"}, "loewdin_charges_e": {"B73": 0.2, "Cl74": 0.01, "mean of all atoms": 0.06}, "homo_lumo_gap_eV": {"r²SCAN+rVV10": 5.6, "HSE06-D3(BJ)": 6.52}}, "the bound molecule": {"bonded_neighbours_Å": {"Si56": "B73 2.09, Si47 2.35, Si48 2.35, Si51 2.40", "B73": "Cl75 1.81, Cl76 1.87, Cl74 1.88, Si56 2.09", "Cl74": "B73 1.88"}, "loewdin_charges_e": {"Si56": 0.2, "B73": -0.06, "Cl74": -0.15, "mean of all atoms": 0.04}, "gap_eV": {"r²SCAN+rVV10": 0.4, "HSE06-D3(BJ)": 0.76}, "dipole_e_Å": -0.82}}, "vibrations": {"method": "r²SCAN+rVV10, harmonic, with imaginary wavenumbers written as negative", "moving_atoms": "BCl3Si", "zero_point_energy_less_the_reactants_eV": 0.0, "wavenumbers_per_cm": [749, 620, 610, 400, 358, 323, 310, 232, 230, 133, 117, 98, 33, 31, -16]}, "positions_Å": "Si47 9.60 1.35 13.70; Si48 12.24 3.99 13.70; Si51 12.96 0.63 14.55; Si56 11.30 2.29 15.02; B73 10.50 3.07 16.77; Cl74 10.79 4.92 16.64; Cl75 11.25 2.35 18.26; Cl76 8.66 2.74 16.65"}, "notes_on_the_binding": ["HSE06-D3(BJ)'s values are less sure, since the program warned of the surface alone and the bound molecule (dispersion reference change)."], "reactions": [{"sort": "scission of its B–Cl bond", "equation": "BCl₃ → BCl₂* + Cl*", "reacting_bonds": {"where_the_path's_search_began": "with the molecule's B brought to a Si atom bonded to three Si, and its Cl to a Si atom bonded to three Si, across the bond between those", "bonds_to_form": ["B73–Si50", "Cl74–Si53"], "bonds_to_break": ["B73–Cl74"], "bonds_free_to_break_or_stay": ["Si50–Si53"]}, "outcome": "No barrier was found along this path. DFT followed it downhill to the reacted state. It starts 0.21 eV below the reactants apart, with the gas's nearest atom 3.8 Å from one of the surface's.", "values": [{"quantity": "reaction energy with all the products on the surface, from the reactants apart", "eV": {"r²SCAN+rVV10": -2.37, "HSE06-D3(BJ)": -2.45, "optB88-vdW": -2.31, "rev-vdW-DF2": -2.16}, "agreement": "The slab's 4 methods with dispersion agree on the sign, and span 0.29 eV, or 12% of r²SCAN+rVV10's value."}], "notes": ["HSE06-D3(BJ)'s values are less sure, since the program warned of the surface before the step and the path's end (dispersion reference change)."], "states": [{"state": "the path's start", "is": "no minimum, but the point from which DFT's free relaxation began, as the potential's search placed it", "energy_eV": -0.21, "lengths_Å": {"B73–Si50": 3.79, "Cl74–Si53": 4.48, "B73–Cl74": 1.74, "Si50–Si53": 2.34}}, {"state": "the path's end", "is": "a minimum", "energy_eV": -2.37, "lengths_Å": {"B73–Si50": 2.01, "Cl74–Si53": 2.08, "B73–Cl74": 3.73, "Si50–Si53": 2.42}, "bonded_neighbours_Å": {"Si50": "B73 2.01, Si41 2.35, Si42 2.35, Si53 2.42", "Si53": "Cl74 2.08, Si45 2.36, Si44 2.36, Si50 2.42", "B73": "Cl75 1.75, Cl76 1.75, Si50 2.01", "Cl74": "Si53 2.08"}, "loewdin_charges_e": {"Si50": 0.14, "Si53": 0.38, "B73": 0.0, "Cl74": -0.23, "mean of all atoms": 0.04}, "gap_eV": {"r²SCAN+rVV10": 0.63, "HSE06-D3(BJ)": 0.99}, "dipole_e_Å": -0.3}], "positions_Å": {"the path's end": "Si41 4.17 6.74 13.70; Si42 6.85 9.42 13.70; Si44 6.66 4.11 13.75; Si45 9.48 6.93 13.75; Si50 5.97 7.62 14.93; Si53 7.68 5.91 14.90; B73 5.55 8.05 16.84; Cl74 8.18 5.41 16.86; Cl75 4.29 7.19 17.69; Cl76 6.47 9.27 17.69"}}], "rates": {"about": "Rates are by transition-state theory, from each named method's energies on r²SCAN+rVV10's structures, with a value for each temperature. The spread is the range of the methods' logarithms. rev-vdW-DF2 and optB88-vdW are close kin, so their agreement shows little. Gases are ideal, with their translation, rigid rotation, symmetry number and spin. Calculated vibrations are r²SCAN+rVV10's harmonic ones, of the whole molecule and of the surface's light atoms that it engages. A small imaginary one counts as real, and any under 50 cm⁻¹ is raised to that. Every site is taken to cover 0.2 nm², to match the calculated one, to ignore its neighbours and to trap each molecule that strikes it while it's empty. Desorption follows from that by detailed balance. “At once” marks a constant over kT/h, about 10¹³ s⁻¹, where this theory fails and no spread is given. A reaction's rate is how fast an unreacted site is converted for good, if that were its only reaction. A product can fall back until its by-product leaves, or until a further step uses it up, which is assumed to take a second. Only the time that a site spends unreacted is counted, so a rate can exceed that step's. A reaction with no barrier, whose product lies below the bound molecule, is taken straight from the gas, with no wait as that molecule, so its rate is an upper limit. The rate includes the wait for a molecule, so it can't exceed the collisions, and methods that all reach that limit may still differ on the barrier. Tunnelling, other conformers and a weakly bound molecule's free gliding are left out, so the spread isn't the whole error. These are single steps on an ideal face, and not rates of growth.", "celsius": [150, 250, 350, 450], "gas_pressure_Pa": 10, "log10_collisions_with_a_site_per_second": [4.4, 4.3, 4.3, 4.3], "the_whole_molecule": {"vibrations": "calculated", "entropy_of_adsorption_J_per_mol_K_at_250_C_and_1_bar": -158, "desorption": {"log10_prefactor_per_second_at_250_C": 16.4, "arrhenius_activation_energy_eV_at_250_C": {"r²SCAN+rVV10": 0.9, "rev-vdW-DF2": 0.9, "optB88-vdW": 1.01, "HSE06-D3(BJ)": 1.07}, "log10_rate_constant_per_second": {"r²SCAN+rVV10": [5.6, 7.7, 9.1, 10.0], "rev-vdW-DF2": [5.7, 7.7, 9.1, 10.1], "optB88-vdW": [4.3, 6.7, 8.2, 9.3], "HSE06-D3(BJ)": [3.7, 6.1, 7.7, 8.9], "spread": [2.0, 1.6, 1.4, 1.2]}}, "log10_share_of_sites_taken_if_it_did_not_react": {"r²SCAN+rVV10": [-1.3, -3.4, -4.8, -5.8], "rev-vdW-DF2": [-1.3, -3.4, -4.8, -5.8], "optB88-vdW": [-0.3, -2.3, -3.9, -5.0], "HSE06-D3(BJ)": [-0.1, -1.8, -3.4, -4.6], "spread": [1.2, 1.6, 1.4, 1.2]}}, "reactions": [{"equation": "BCl₃ → BCl₂* + Cl*", "note": "No barrier was found on the path to its product. By r²SCAN+rVV10 at 450 °C its product mostly falls back, so its rate rests on the assumed further step, and would be higher if that is quicker.", "vibrations": "calculated", "log10_rate_of_first_reaching_its_product_per_site_per_second": {"r²SCAN+rVV10": [4.4, 4.3, 4.3, 4.3], "rev-vdW-DF2": [4.4, 4.3, 4.3, 4.3], "optB88-vdW": [4.4, 4.3, 4.3, 4.3], "HSE06-D3(BJ)": [4.4, 4.3, 4.3, 4.3], "spread": [0.0, 0.0, 0.0, 0.0]}, "log10_rate_per_site_per_second": {"r²SCAN+rVV10": [4.4, 4.3, 4.3, 3.7], "rev-vdW-DF2": [4.4, 4.3, 4.2, 2.4], "optB88-vdW": [4.4, 4.3, 4.3, 3.4], "HSE06-D3(BJ)": [4.4, 4.3, 4.3, 4.0], "spread": [0.0, 0.0, 0.1, 1.6]}}]}, "run_times": ["placing of the adsorbate's starts, by geometry alone: 2 s on 4 vCPUs (AMD EPYC).", "relaxations with a learned potential, and not DFT, 2 runs (76 atoms): 1 to 12 s each on one shared H100.", "anneals by molecular dynamics, and relaxations with a learned potential, and not DFT, 2 runs (76 atoms): 25 to 72 s each on one shared H100.", "search for poses with the learned potential PET-MAD-S 1.6.0 and D3 (76 atoms): 896 s on 16 vCPUs (AMD EPYC).", "r²SCAN+rVV10 relaxation, with the learned potential PET-MAD choosing the steps, 13 runs (72 to 76 atoms): 41 to 489 s each on 16 vCPUs (AMD EPYC, Intel Xeon).", "r²SCAN+rVV10 single point, with a search for lower electronic states, 7 runs (72 to 76 atoms): 62 to 207 s each on 16 vCPUs (AMD EPYC, Intel Xeon).", "r²SCAN+rVV10 relaxation of a molecule in the DFT code, with the learned potential PET-MAD choosing the steps (4 atoms): 22 s on 8 vCPUs (Intel Xeon).", "r²SCAN+rVV10 single point of a molecule in the DFT code, with a search for lower electronic states (4 atoms): 34 s on 8 vCPUs (Intel Xeon).", "search for the step's paths with the learned potential PET-MAD and D3(BJ) (76 atoms): 2,666 s on 16 vCPUs (AMD EPYC).", "first guesses at the step's saddles with the learned potential PET-MAD and D3(BJ) (76 atoms): 180 s on 16 vCPUs (Intel Xeon).", "searches for saddles and their ends with a learned potential, and not DFT, 3 runs (76 atoms): 17 to 178 s each on one shared H100.", "turning groups about their bonds, with no energies: 2 s on 4 vCPUs (AMD EPYC).", "checks of the proposed structures with the learned potential PET-MAD and D3(BJ) (76 atoms): 126 s on 8 vCPUs (AMD EPYC).", "r²SCAN+rVV10 search for saddles and their ends in the DFT code, with the learned potential PET-MAD choosing the steps (76 atoms): 231 s on 32 vCPUs (Intel Xeon).", "rev-vdW-DF2 single point of a molecule in the DFT code, with a search for lower electronic states (4 atoms): 25 s on 8 vCPUs (Intel Xeon).", "optB88-vdW single point of a molecule in the DFT code, with a search for lower electronic states (4 atoms): 24 s on 8 vCPUs (Intel Xeon).", "HSE06-D3(BJ) single point of a molecule in the DFT code, with a search for lower electronic states (4 atoms): 29 s on 8 vCPUs (Intel Xeon).", "rev-vdW-DF2 single point, with a search for lower electronic states, 3 runs (72 to 76 atoms): 58 to 119 s each on 16 vCPUs (AMD EPYC, Intel Xeon).", "optB88-vdW single point, with a search for lower electronic states, 3 runs (72 to 76 atoms): 57 to 67 s each on 16 vCPUs (AMD EPYC, Intel Xeon).", "HSE06-D3(BJ) single point, with a search for lower electronic states, 3 runs (72 to 76 atoms): 183 to 732 s each on 16 vCPUs (AMD EPYC, Intel Xeon).", "r²SCAN+rVV10 force constants by finite differences in the DFT code, 4 runs (72 to 76 atoms): 78 to 858 s each on 16 vCPUs (AMD EPYC, Intel Xeon).", "r²SCAN+rVV10 force constants by finite differences in the DFT code (4 atoms): 57 s on 8 vCPUs (AMD EPYC)."]}